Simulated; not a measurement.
{"formula": "Sc2SeBr2", "space_group": "R-3m", "property": "optical response and colour of a metal", "method": {"name": "r²SCAN+rVV10", "program": "dft", "known_error": "In our tests on 21 metals, its reflectance near 633 nm missed the measured one by 4 percentage points in the median, but by 19 to 28 in copper, TiN and AuAl₂, and in an earlier test by 38 in VN."}, "notes": ["The spectrum is that of independent particles, without local fields or spin–orbit coupling. The free electrons' damping isn't calculated, but taken as 0.1 eV. The transitions between bands are smeared by 0.1 eV, and their lifetimes, which would smooth peaks and dips, are left out.", "A reflectance is a flat surface's at normal incidence, and the colour is that of its mirror reflection in daylight. They and ε are means over polarisations. The film is free-standing and has that mean ε, and the sunlight is AM1.5G. The sphere is far smaller than the wavelength, and a value for a range is a mean over photon energy. The dip is the lowest clear local minimum from 390 to 750 nm, and its place is only rough.", "Local fields would change ε most for light polarised perpendicular to its layers.", "The lowest plasmon is taken as the first energy at which ε₁ rises through zero with an ε₂ under 2, or under 5 if that zero is sharp. The strongest peak of energy loss can lie far higher."], "caution": "Some of these results are doubtful; see the notes after them.", "values": {"unscreened_plasma_energy_of_free_electrons_eV": 3.13, "least_unscreened_plasma_energy_over_polarisations_eV": 0.33, "polarisation_of_plasmon_and_onset": "across c", "lowest_plasmon_eV": 2.47, "interband_onset_eV": null, "width_of_clear_window_above_plasmon_eV": 2.14, "reflectance_percent": {"450 nm": 10, "550 nm": 57, "633 nm": 47, "650 nm": 48}, "permittivity_at_633_nm": {"ε1": -1.1, "ε2": 8.2}, "dip_in_reflectance": {"wavelength_nm": 430, "reflectance_percent": 3}, "interband_ε2": {"0.5 eV": 8.4, "0.75 eV": 1.6, "1 eV": 0.75, "1.25 eV": 6.1, "1.5 eV": 8.8, "2 eV": 8.0, "3 eV": 0.51, "5 eV": 4.2}, "plasmonic_quality_−ε1/ε2_at_633_nm": 0.13, "colour_CIELAB": {"L*": 77, "a*": -27, "b*": 53, "C*": 59}, "sunlight_absorbed_by_an_opaque_piece_percent": 50, "daylight_through_a_10_nm_film_percent": 63, "width_of_hyperbolic_range_eV": 0.92, "absorption_of_a_small_sphere_in_water_um2_per_um3": {"400 to 700 nm": 31, "700 to 1350 nm": 17}, "mean_interband_ε2_from_800_to_2500_nm": 4.0}, "structure": {"cell": {"a": 3.84, "c": 28.24}, "sites": [["Sc", "6c", 0, 0, 0.3844], ["Se", "3a", 0, 0, 0], ["Br", "6c", 0, 0, 0.2227]], "relaxed_in": "r²SCAN+rVV10", "starting_structure": "a calculated one from the Alexandria database"}, "ground_state": {"method": "r²SCAN+rVV10", "program": "dft", "energy_above_hull_meV_per_atom": 0, "magnetic_order": "none"}, "notes_on_the_results": {"notes": ["The free electrons' plasma energy is 3.13 eV (3.8 across c and 0.3 along c). The plasmon is given for light polarised across c, where the crystal conducts best. With the transitions between bands, the lowest plasmon lies at 2.47 eV, where that polarisation's ε₁ rises through zero and ε₂, with the free electrons' part, is 0.47. By axis, the lowest plasmons are: 2.47 eV across c and 2.76 eV along c.", "Up to 8 eV, the mean ε₂ of the transitions between bands has local peaks of 9.2 at 1.6 eV and 6.1 at 5.8 eV. For light polarised across c, the ε₂ of the transitions between bands is already over 1 at 0.3 eV, the lowest energy that is looked at, so no onset is given. But it falls under 1 higher up. Counting only energies below 5 eV, it stays there longest from 2.32 eV, and that stretch ends at 4.61 eV. It stays under 1 from the plasmon up to 4.61 eV, which is a clear window of 2.14 eV.", "At 633 nm, by axis, ε is −2.2 + 3.2i across c and 1.0 + 18i along c. Depending on the polarisation, it reflects 45% across c and 51% along c, a contrast of 6 points.", "Between 0.5 and 5 eV, a small sphere of it in water absorbs with its most prominent peak at 2.50 eV, where its cross-section for each volume is 166 μm² per μm³ and ε is −3.5 + 0.56i for the polarisation that absorbs most. The sphere's plasmon needs ε₁ near −3.5 and a small ε₂.", "From 0.3 eV, the lowest energy that is looked at, to 1.22 eV the crystal is hyperbolic: ε₁ is negative for one polarisation and positive for another, and in both larger in size than ε₂. The loss matters least at 0.89 eV, where ε is −20 + 3.1i across c and 14 + 0.39i along c. Its upper end is set by the negative ε₁, and just beyond it ε is −5.3 + 5.6i across c.", "Along the direction that has next to no free electrons, ε₁ is negative near 2.4 eV, just above a strong transition between bands. Local fields would move that resonance up, and its lifetime, which the smearing here gives no far tail, would weaken it. So a contrast, a colour or a hyperbolic range that rests on it is unreliable."]}, "run_times": {"this_property": ["r²SCAN+rVV10 single point with independent-particle optics (5 atoms, 578 k-points, 289-point k-mesh for the optics, 72 bands, k·p interpolation between the k-points): 43 s on 4 vCPUs (Intel Xeon)."]}}